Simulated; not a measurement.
{"formula": "Fe2ZnC", "space_group": "R3m", "property": "optical response and colour of a metal", "method": {"name": "r²SCAN", "program": "dft", "known_error": "In our tests on 21 metals, its reflectance near 633 nm missed the measured one by 4 percentage points in the median, but by 19 to 28 in copper, TiN and AuAl₂, and in an earlier test by 38 in VN."}, "notes": ["The spectrum is that of independent particles, without local fields or spin–orbit coupling. The free electrons' damping isn't calculated, but taken as 0.1 eV. The transitions between bands are smeared by 0.1 eV, and their lifetimes, which would smooth peaks and dips, are left out.", "A reflectance is a flat surface's at normal incidence, and the colour is that of its mirror reflection in daylight. They and ε are means over polarisations. The film is free-standing and has that mean ε, and the sunlight is AM1.5G. The sphere is far smaller than the wavelength, and a value for a range is a mean over photon energy.", "These are the figures of the magnetic order that is given, and can change much with that order. The plasma energy and colour can be far off if the moments are false.", "The lowest plasmon is taken as the first energy at which ε₁ rises through zero with an ε₂ under 2, or under 5 if that zero is sharp. The strongest peak of energy loss can lie far higher. Over 8 eV ε₁ often grazes zero, so the plasmon can be many eV wide, and another zero could have counted. Its energy hasn't been tested against measurement.", "The remaining notes are on the crystal's structure and ground state.", "r²SCAN puts the magnetic metals Cr, Fe and Co too low in energy beside many of their compounds, so one that has been made can seem unstable, most of all where that element is among its competing phases.", "r²SCAN can give a metal moments that are too large, or that the real one lacks, and can choose the wrong order."], "values": {"unscreened_plasma_energy_of_free_electrons_eV": 4.11, "least_unscreened_plasma_energy_over_polarisations_eV": 3.81, "polarisation_of_plasmon_and_onset": "along c", "lowest_plasmon_eV": 13.8, "interband_onset_eV": null, "reflectance_percent": {"450 nm": 47, "550 nm": 49, "633 nm": 56, "650 nm": 57}, "permittivity_at_633_nm": {"ε1": -0.02, "ε2": 23}, "interband_ε2": {"0.5 eV": 22, "0.75 eV": 17, "1 eV": 16, "1.25 eV": 24, "1.5 eV": 25, "2 eV": 21, "3 eV": 13, "5 eV": 14}, "plasmonic_quality_−ε1/ε2_at_633_nm": 0.0, "colour_CIELAB": {"L*": 76, "a*": 3, "b*": 3, "C*": 5}, "sunlight_absorbed_by_an_opaque_piece_percent": 47, "daylight_through_a_10_nm_film_percent": 25, "width_of_hyperbolic_range_eV": 0.0, "absorption_of_a_small_sphere_in_water_um2_per_um3": {"400 to 700 nm": 15, "700 to 1350 nm": 4.0}, "mean_interband_ε2_from_800_to_2500_nm": 20}, "structure": {"cell": {"a": 2.78, "c": 18.79}, "sites": [["Fe", "3a", 0, 0, 0], ["Fe", "3a", 0, 0, 0.2223], ["Zn", "3a", 0, 0, 0.4443], ["C", "3a", 0, 0, 0.6113]], "relaxed_in": "r²SCAN", "starting_structure": "a calculated one from the Alexandria database"}, "ground_state": {"method": "r²SCAN", "program": "dft", "energy_above_hull_meV_per_atom": 179, "magnetic_order": "ferromagnetic"}, "notes_on_the_results": {"notes": ["The free electrons' plasma energy is 4.11 eV (3.8 across c and 4.7 along c). The plasmon is given for light polarised along c, where the crystal conducts best. That polarisation's ε₁ first rises through zero at 0.82 eV, but with an ε₂ of 27 that is too damped to count as a plasmon. The lowest zero that is sharp, or has little loss, is the plasmon at 13.80 eV.", "Up to 8 eV, the mean ε₂ of the transitions between bands has local peaks of 22 at 0.5 eV, 27 at 1.7 eV and 14 at 4.9 eV. For light polarised along c, the ε₂ of the transitions between bands is already over 1 at 0.3 eV, the lowest energy that is looked at, so no onset is given. A clear window, in which it stays under 1 just above the plasmon, is looked for only where the plasmon lies under 5 eV.", "At 633 nm, by axis, ε is 1.1 + 26i across c and −2.3 + 17i along c. Depending on the polarisation, it reflects 57% across c and 54% along c, a contrast of 3 points.", "The absorption of a small sphere of it in water has no strong, clear peak between 0.5 and 5 eV, but rises to 35 μm² per μm³ by 5 eV. The sphere's plasmon needs ε₁ near −3.5 and a small ε₂.", "From 1.31 eV to 2.73 eV, ε₁ is negative for one polarisation and positive for another, and that is the widest of several such stretches. But to count as hyperbolic it has to be larger in size than ε₂ in both, and no such range is 0.05 eV wide. Within that stretch it comes nearest at 1.68 eV, where ε is 14 + 30i across c and −3.7 + 22i along c."]}, "run_times": {"this_property": ["r²SCAN single point with independent-particle optics (4 atoms, 6,400 k-points, 51 bands, k·p interpolation between the k-points, spin-polarised): 62 s on 16 vCPUs (AMD EPYC)."]}}